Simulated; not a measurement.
{"material": "LaPt₂ on SiGe(110)", "family": "metallic compounds on silicon and germanium", "design": {"semiconductor": "SiGe", "face": "(110)", "contact": "LaPt2"}, "name": "LaPt₂ on SiGe(110)", "semiconductor": "SiGe", "semiconductor_face": "(110)", "contact": "LaPt2", "contact_structure": "relaxed from COD 1523578", "contact_space_group": "Fd-3m", "spin": "none, so any magnetic order is left out", "terminating_element": null, "segregated_element": null, "method": "Periodic cells of alternating semiconductor and contact, each with two interfaces and its own orientation of the contact, which takes the strain. The learned potential PET-MAD chose each cell's endings and arrangement. Our DFT code then relaxed all but the semiconductor's middle in r²SCAN (PAW, 480 eV). A barrier joins r²SCAN's Fermi level to the bulk's HSE06 band edges through the electrostatic potential in that middle, with spin–orbit coupling in the valence edge. It and the interface energy are means of the cell's two interfaces. The interface energy is against the bulk semiconductor and the strained contact, whose strain energy is the learned potential's, at the chemical potentials given, which are in the middle of any range that is left free, and against the pure element for any added atoms. That with no reservoir has each cell at the potentials that favour it least, of those that the two crystals allow. A relaxation has settled once its forces are under 0.12 eV/Å and the next step promises under 0.03 eV, or once they are under 0.35 eV/Å and two steps have gained under 0.03 eV.", "check_against_measurements": {"summary": "This method failed its comparison with measurements on such contacts. Against published barriers of 12 compound contacts on Si and Ge, half of them sputtered nitrides and most with one reading, it was 0.30 eV off (root mean square). The difference between two contacts was 0.36 eV off, which is worse than the 0.26 eV of predicting none, and had the right sign in only 7 of 18 pairs that differ by 0.2 eV or more. Three of the nitrides, including the worst miss, had an amorphous layer at the interface, which the calculation lacks, but it fails without them too. SiGe and interface energies are unchecked. So these values are this method's, and aren't known to be a real contact's.", "properties": {}}, "notes": ["every interface is clean and at 0 K; the search lets the outer 3 to 4 Å of each crystal mix, which for a reactive metal can take up most or all of the contact, as that may be only 11 Å thick", "the search is short and can miss the lowest arrangement, and the barriers have no image lowering or band bending", "the k-mesh is shifted to leave out the zone's centre, so states at a band's very edge aren't sampled; a negative barrier means that the Fermi level lies in the band, and its size is rough", "VASP supplied the band edges' small steps from the k-mesh to the true extrema, and the spin–orbit shift", "SiGe is an ordered crystal, which stands for the alloy with equal parts"], "caution": "Some of these results are doubtful; see the notes after them.", "electron_barrier_eV": 0.72, "hole_barrier_eV": 0.31, "hse06_band_gap_eV": 1.03, "interface_energy_J_per_m2": 0.06, "interface_energy_with_no_reservoir_J_per_m2": 0.39, "values_are": "means over the cells", "cells_without_a_result": 0, "barrier_standard_error_eV": 0.08, "barrier_standard_error_is": "from the 0.14 eV by which such a contact's cells usually scatter", "chemical_potentials_against_the_elements_eV": {"Si": 0.01, "Ge": 0.01, "La": -1.75, "Pt": -0.87}, "cells": [{"contact_face": "(100)", "contact_strains_percent": [0.2, -5.5], "area_angstrom2": 87.0, "formula": "Ge56La21Pt49Si58", "electron_barrier_eV": 0.67, "hole_barrier_eV": 0.36, "interface_energy_J_per_m2": 0.07, "k_mesh": [4, 2, 1], "largest_force_eV_per_angstrom": 0.072, "relaxation_settled": true, "thickest_mixed_layer_angstrom": 3.0, "contact_atoms": 70, "contact_atoms_over_3.6_angstrom_from_the_semiconductors": 34, "structure_from_the_learned_potential": {"lattice_angstrom": [[-7.841, 0.0, 0.0], [-3.921, -11.089, 0.0], [-1.416, 0.378, 43.943]], "species": ["La", "La", "Pt", "Pt", "Pt", "Pt", "La", "Pt", "La", "Pt", "Si", "Ge", "Ge", "Ge", "Pt", "Si", "Pt", "Si", "Pt", "La", "Si", "Pt", "Pt", "Pt", "La", "Si", "Si", "Ge", "Ge", "Si", "Ge", "Ge", "Si", "Si", "Si", "Ge", "Si", "Si", "Ge", "Si", "Ge", "Ge", "Ge", "Si", "Si", "Si", "Si", "Si", "Ge", "Ge", "Ge", "Ge", "Si", "Si", "Si", "Si", "Ge", "Ge", "Ge", "Ge", "Si", "Si", "Si", "Si", "Ge", "Ge", "Ge", "Ge", "Si", "Si", "Si", "Si", "Ge", "Ge", "Ge", "Ge", "Si", "Si", "Si", "Si", "Ge", "Ge", "Ge", "Ge", "Si", "Si", "Si", "Si", "Ge", "Ge", "Ge", "Ge", "Si", "Si", "Si", "Si", "Ge", "Ge", "Ge", "Ge", "Ge", "Ge", "Si", "Ge", "Ge", "Si", "Si", "Si", "Si", "Ge", "Ge", "Si", "Si", "Si", "Ge", "Ge", "Ge", "Ge", "Si", "Ge", "Si", "Si", "Ge", "La", "Si", "Pt", "Pt", "Ge", "Ge", "Ge", "Si", "Pt", "Si", "La", "Si", "Pt", "Pt", "Si", "Pt", "Pt", "Ge", "La", "La", "Pt", "Pt", "Pt", "La", "Pt", "La", "Pt", "Pt", "Pt", "Pt", "Pt", "Pt", "Pt", "Pt", "La", "La", "La", "Pt", "Pt", "Pt", "Pt", "Pt", "Pt", "La", "La", "La", "Pt", "Pt", "Pt", "Pt", "Pt", "Pt", "La", "La", "La", "Pt", "Pt", "Pt", "Pt", "Pt", "Pt"], "cartesian_positions_angstrom": [[-7.159, -11.016, -17.056], [-2.849, -7.322, -16.668], [-1.781, -4.648, -16.305], [-5.85, -8.282, -16.328], [-6.026, -1.092, -16.158], [-3.623, -2.725, -15.825], [-6.65, -5.379, -15.901], [-4.122, -10.383, -15.838], [-8.574, -2.249, -14.903], [-8.188, -8.347, -15.01], [-9.658, -10.09, -14.98], [-5.604, -2.914, -14.47], [-5.102, -7.274, -14.142], [-6.25, -9.984, -14.225], [-8.884, -5.796, -13.999], [-3.347, -1.258, -13.824], [-10.576, -8.174, -13.64], [-3.786, -10.384, -13.425], [-5.661, -0.661, -13.23], [-3.568, -4.85, -12.887], [-8.121, -4.5, -12.245], [-5.153, -8.837, -12.188], [-6.176, -3.088, -11.957], [-2.028, -2.484, -11.979], [-7.964, -7.934, -11.978], [-7.773, -1.218, -11.834], [-4.234, -1.658, -11.493], [-3.215, -7.681, -11.183], [-5.86, -9.714, -9.955], [-7.835, -5.525, -9.883], [-1.926, -4.012, -9.904], [-5.809, -4.262, -9.843], [-3.991, 0.048, -9.873], [-3.756, -5.635, -9.791], [-7.852, -0.03, -9.803], [-9.921, -9.592, -9.746], [-5.897, -8.331, -7.943], [-5.815, -2.805, -7.897], [-7.875, -6.943, -7.893], [-1.964, -2.725, -7.879], [-3.923, -1.318, -7.862], [-7.792, -1.433, -7.863], [-3.921, -6.942, -7.789], [-9.82, -8.336, -7.743], [-7.843, -5.545, -5.916], [-3.933, -5.526, -5.864], [-3.901, 0.008, -5.872], [-0.002, -0.025, -5.904], [-9.798, -9.738, -5.829], [-5.866, -9.683, -5.923], [-5.882, -4.143, -5.895], [-1.964, -4.143, -5.913], [-5.881, -2.772, -3.921], [-1.96, -2.772, -3.921], [-5.881, -8.317, -3.921], [-9.802, -8.317, -3.921], [-7.841, -6.931, -3.921], [-3.921, -6.931, -3.921], [-3.921, -1.386, -3.921], [-7.841, -1.386, -3.921], [-3.921, 0.0, -1.96], [0.0, 0.0, -1.96], [-3.921, -5.545, -1.96], [-7.841, -5.545, -1.96], [-5.881, -4.158, -1.96], [-1.96, -4.158, -1.96], [-5.881, -9.703, -1.96], [-9.802, -9.703, -1.96], [-5.881, -8.317, 0.0], [-9.802, -8.317, 0.0], [-1.96, -2.772, 0.0], [-5.881, -2.772, 0.0], [-3.921, -1.386, 0.0], [-7.841, -1.386, 0.0], [-3.921, -6.931, 0.0], [-7.841, -6.931, 0.0], [-3.921, -5.545, 1.96], [-7.841, -5.545, 1.96], [0.0, 0.0, 1.96], [-3.921, 0.0, 1.96], [-5.881, -9.703, 1.96], [-9.802, -9.703, 1.96], [-1.96, -4.158, 1.96], [-5.881, -4.158, 1.96], [-1.96, -2.772, 3.921], [-5.881, -2.772, 3.921], [-9.802, -8.317, 3.921], [-5.881, -8.317, 3.921], [-3.921, -6.931, 3.921], [-7.841, -6.931, 3.921], [-7.841, -1.386, 3.921], [-3.921, -1.386, 3.921], [-0.007, -0.016, 5.905], [-3.919, 0.008, 5.875], [-7.844, -5.546, 5.888], [-3.923, -5.544, 5.887], [-1.963, -4.156, 5.893], [-5.881, -4.156, 5.882], [-9.806, -9.711, 5.878], [-5.876, -9.701, 5.894], [-7.832, -6.959, 7.839], [-3.922, -6.941, 7.843], [-5.868, -2.761, 7.837], [-3.927, -1.354, 7.844], [-7.86, -1.409, 7.879], [-9.808, -8.315, 7.83], [-1.998, -2.77, 7.86], [-5.869, -8.349, 7.89], [-7.859, -5.473, 9.723], [-5.821, -4.194, 9.754], [-9.796, -9.712, 9.762], [-7.806, -11.036, 9.79], [-0.047, 0.043, 9.811], [-3.905, -5.612, 9.845], [-1.988, -4.117, 9.848], [-5.892, -9.56, 9.952], [-4.135, -7.12, 11.754], [-7.62, -1.467, 11.733], [-5.736, -2.9, 11.758], [-3.867, -1.276, 11.782], [-1.941, -2.714, 11.865], [-10.081, -8.659, 11.913], [-8.078, -6.214, 11.954], [-5.213, -10.068, 12.898], [-6.19, -7.107, 13.232], [-10.08, -6.546, 13.488], [-8.074, -8.546, 13.365], [-7.102, -4.388, 13.336], [-2.941, -4.211, 13.568], [-10.203, -10.379, 13.615], [-7.931, -10.904, 13.82], [-8.547, -2.104, 14.026], [-4.24, -7.197, 14.581], [-5.453, -2.53, 14.977], [-8.474, -7.067, 15.374], [-6.013, -5.794, 15.271], [-8.605, -4.651, 15.39], [-2.364, -2.952, 15.613], [-2.781, -0.587, 15.562], [-3.276, -9.081, 15.52], [-7.957, -0.444, 15.878], [-6.18, -8.745, 16.726], [-3.174, -5.805, 17.121], [-9.225, -8.11, 17.426], [-3.436, -2.487, 17.629], [-5.56, -4.145, 17.584], [-5.076, 0.029, 17.792], [-7.471, -6.063, 17.621], [-8.222, -3.138, 18.297], [-1.592, -0.399, 17.986], [-3.643, -9.485, 18.087], [-3.438, -4.162, 19.752], [-7.42, -0.448, 19.868], [-7.516, -8.034, 19.647], [-9.264, -5.964, 19.686], [-5.432, -2.311, 19.686], [-5.511, -9.716, 20.024], [-2.67, -1.295, 20.656], [-10.423, -8.615, 20.548], [-6.087, -5.464, 20.302], [-3.383, -6.022, 21.804], [-7.347, -2.404, 21.678], [-7.511, -9.614, 21.885], [-1.504, -4.116, 21.645], [-5.447, -0.46, 21.772], [-5.439, -7.871, 21.947], [-4.569, -3.231, 22.768], [-4.32, -10.714, 22.838], [-8.381, -6.945, 22.702], [-7.421, -4.275, 23.595], [-3.534, -0.458, 23.8], [-3.447, -7.828, 23.893], [-5.274, -5.892, 23.779], [-1.565, -2.301, 23.655], [-9.466, -9.806, 23.89], [-6.807, -1.898, 25.222], [-6.302, -8.827, 24.855], [-2.333, -4.952, 24.908], [-7.317, -6.132, 25.549], [-3.592, -2.297, 25.754], [-3.547, -9.702, 25.939], [-5.402, -4.288, 25.965], [-1.621, -0.503, 25.79], [-9.374, -7.81, 25.832]]}, "structure_relaxed_in_r2scan": {"lattice_angstrom": [[-7.841, 0.0, 0.0], [-3.921, -11.089, 0.0], [-1.386, 0.367, 43.925]], "species": ["La", "La", "Pt", "Pt", "Pt", "Pt", "La", "Pt", "La", "Pt", "Si", "Ge", "Ge", "Ge", "Pt", "Si", "Pt", "Si", "Pt", "La", "Si", "Pt", "Pt", "Pt", "La", "Si", "Si", "Ge", "Ge", "Si", "Ge", "Ge", "Si", "Si", "Si", "Ge", "Si", "Si", "Ge", "Si", "Ge", "Ge", "Ge", "Si", "Si", "Si", "Si", "Si", "Ge", "Ge", "Ge", "Ge", "Si", "Si", "Si", "Si", "Ge", "Ge", "Ge", "Ge", "Si", "Si", "Si", "Si", "Ge", "Ge", "Ge", "Ge", "Si", "Si", "Si", "Si", "Ge", "Ge", "Ge", "Ge", "Si", "Si", "Si", "Si", "Ge", "Ge", "Ge", "Ge", "Si", "Si", "Si", "Si", "Ge", "Ge", "Ge", "Ge", "Si", "Si", "Si", "Si", "Ge", "Ge", "Ge", "Ge", "Ge", "Ge", "Si", "Ge", "Ge", "Si", "Si", "Si", "Si", "Ge", "Ge", "Si", "Si", "Si", "Ge", "Ge", "Ge", "Ge", "Si", "Ge", "Si", "Si", "Ge", "La", "Si", "Pt", "Pt", "Ge", "Ge", "Ge", "Si", "Pt", "Si", "La", "Si", "Pt", "Pt", "Si", "Pt", "Pt", "Ge", "La", "La", "Pt", "Pt", "Pt", "La", "Pt", "La", "Pt", "Pt", "Pt", "Pt", "Pt", "Pt", "Pt", "Pt", "La", "La", "La", "Pt", "Pt", "Pt", "Pt", "Pt", "Pt", "La", "La", "La", "Pt", "Pt", "Pt", "Pt", "Pt", "Pt", "La", "La", "La", "Pt", "Pt", "Pt", "Pt", "Pt", "Pt"], "cartesian_positions_angstrom": [[-7.146, -10.996, -17.017], [-2.871, -7.304, -16.586], [-1.788, -4.645, -16.329], [-5.884, -8.25, -16.338], [-6.03, -1.08, -16.177], [-3.646, -2.728, -15.865], [-6.626, -5.317, -15.953], [-4.12, -10.366, -15.814], [-8.568, -2.281, -14.908], [-8.193, -8.317, -14.98], [-9.661, -10.07, -14.968], [-5.595, -2.895, -14.473], [-5.214, -7.244, -14.132], [-6.227, -9.986, -14.232], [-8.866, -5.782, -13.998], [-3.341, -1.26, -13.839], [-10.608, -8.164, -13.615], [-3.777, -10.405, -13.394], [-5.641, -0.656, -13.256], [-3.593, -4.88, -12.89], [-8.118, -4.509, -12.251], [-5.117, -8.814, -12.188], [-6.195, -3.081, -11.976], [-2.038, -2.465, -11.968], [-7.982, -7.948, -11.977], [-7.774, -1.212, -11.862], [-4.245, -1.639, -11.512], [-3.217, -7.658, -11.159], [-5.847, -9.73, -9.965], [-7.834, -5.521, -9.865], [-1.9, -4.004, -9.888], [-5.799, -4.276, -9.857], [-4.0, 0.056, -9.866], [-3.731, -5.637, -9.77], [-7.85, -0.057, -9.81], [-9.935, -9.598, -9.741], [-5.896, -8.343, -7.946], [-5.802, -2.818, -7.898], [-7.871, -6.945, -7.883], [-1.967, -2.712, -7.864], [-3.928, -1.31, -7.851], [-7.78, -1.439, -7.865], [-3.918, -6.953, -7.776], [-9.808, -8.341, -7.736], [-7.839, -5.543, -5.912], [-3.928, -5.529, -5.856], [-3.904, 0.013, -5.864], [0.005, -0.028, -5.902], [-9.798, -9.737, -5.825], [-5.868, -9.687, -5.922], [-5.877, -4.147, -5.895], [-1.964, -4.144, -5.909], [-5.881, -2.772, -3.921], [-1.96, -2.772, -3.921], [-5.881, -8.317, -3.921], [-9.802, -8.317, -3.921], [-7.841, -6.931, -3.921], [-3.921, -6.931, -3.921], [-3.921, -1.386, -3.921], [-7.841, -1.386, -3.921], [-3.921, 0.0, -1.96], [0.0, 0.0, -1.96], [-3.921, -5.545, -1.96], [-7.841, -5.545, -1.96], [-5.881, -4.158, -1.96], [-1.96, -4.158, -1.96], [-5.881, -9.703, -1.96], [-9.802, -9.703, -1.96], [-5.881, -8.317, 0.0], [-9.802, -8.317, 0.0], [-1.96, -2.772, 0.0], [-5.881, -2.772, 0.0], [-3.921, -1.386, 0.0], [-7.841, -1.386, 0.0], [-3.921, -6.931, 0.0], [-7.841, -6.931, 0.0], [-3.921, -5.545, 1.96], [-7.841, -5.545, 1.96], [0.0, 0.0, 1.96], [-3.921, 0.0, 1.96], [-5.881, -9.703, 1.96], [-9.802, -9.703, 1.96], [-1.96, -4.158, 1.96], [-5.881, -4.158, 1.96], [-1.96, -2.772, 3.921], [-5.881, -2.772, 3.921], [-9.802, -8.317, 3.921], [-5.881, -8.317, 3.921], [-3.921, -6.931, 3.921], [-7.841, -6.931, 3.921], [-7.841, -1.386, 3.921], [-3.921, -1.386, 3.921], [-0.002, -0.01, 5.898], [-3.916, 0.006, 5.874], [-7.84, -5.545, 5.887], [-3.922, -5.54, 5.88], [-1.962, -4.155, 5.892], [-5.883, -4.155, 5.879], [-9.802, -9.709, 5.879], [-5.876, -9.699, 5.89], [-7.831, -6.958, 7.835], [-3.914, -6.943, 7.827], [-5.866, -2.763, 7.834], [-3.927, -1.356, 7.842], [-7.853, -1.401, 7.877], [-9.804, -8.314, 7.831], [-1.991, -2.764, 7.857], [-5.865, -8.345, 7.878], [-7.85, -5.497, 9.735], [-5.815, -4.211, 9.744], [-9.793, -9.683, 9.789], [-7.81, -11.028, 9.78], [-0.045, 0.061, 9.803], [-3.894, -5.624, 9.826], [-1.977, -4.121, 9.846], [-5.903, -9.532, 9.954], [-4.158, -7.126, 11.74], [-7.617, -1.481, 11.696], [-5.734, -2.898, 11.734], [-3.855, -1.277, 11.774], [-1.946, -2.727, 11.863], [-10.097, -8.638, 11.941], [-8.078, -6.188, 11.992], [-5.228, -10.117, 12.888], [-6.165, -7.123, 13.251], [-10.082, -6.535, 13.495], [-8.082, -8.536, 13.356], [-7.101, -4.371, 13.351], [-2.909, -4.201, 13.616], [-10.217, -10.45, 13.576], [-7.962, -10.909, 13.802], [-8.555, -2.104, 13.99], [-4.236, -7.205, 14.612], [-5.424, -2.561, 15.022], [-8.48, -7.057, 15.377], [-6.0, -5.765, 15.279], [-8.649, -4.655, 15.379], [-2.332, -2.904, 15.66], [-2.815, -0.566, 15.555], [-3.274, -9.132, 15.482], [-7.974, -0.47, 15.882], [-6.188, -8.761, 16.725], [-3.161, -5.819, 17.159], [-9.233, -8.099, 17.407], [-3.45, -2.49, 17.646], [-5.549, -4.185, 17.613], [-5.09, 0.003, 17.759], [-7.453, -6.079, 17.61], [-8.21, -3.124, 18.313], [-1.601, -0.398, 17.992], [-3.65, -9.487, 18.069], [-3.436, -4.147, 19.766], [-7.411, -0.426, 19.884], [-7.504, -8.02, 19.658], [-9.245, -5.925, 19.688], [-5.453, -2.308, 19.681], [-5.524, -9.713, 20.017], [-2.65, -1.294, 20.646], [-10.392, -8.63, 20.511], [-6.139, -5.429, 20.32], [-3.415, -6.045, 21.761], [-7.361, -2.43, 21.646], [-7.525, -9.63, 21.874], [-1.53, -4.128, 21.672], [-5.439, -0.495, 21.794], [-5.458, -7.876, 21.944], [-4.55, -3.232, 22.751], [-4.317, -10.703, 22.809], [-8.408, -6.973, 22.709], [-7.44, -4.263, 23.596], [-3.52, -0.438, 23.799], [-3.454, -7.813, 23.887], [-5.267, -5.872, 23.761], [-1.56, -2.292, 23.653], [-9.484, -9.829, 23.878], [-6.706, -1.811, 25.142], [-6.265, -8.828, 24.854], [-2.356, -4.981, 24.895], [-7.311, -6.131, 25.52], [-3.546, -2.297, 25.745], [-3.528, -9.688, 25.932], [-5.42, -4.267, 25.946], [-1.601, -0.49, 25.768], [-9.36, -7.842, 25.782]]}}, {"contact_face": "(100)", "contact_strains_percent": [6.3, 0.2], "area_angstrom2": 65.2, "formula": "Ge37La16Pt33Si39", "electron_barrier_eV": 0.69, "hole_barrier_eV": 0.34, "interface_energy_J_per_m2": 0.0, "rough_electron_barriers_at_the_semiconductors_upper_and_lower_faces_from_the_field_in_its_middle_eV": [0.77, 0.61], "k_mesh": [6, 2, 1], "largest_force_eV_per_angstrom": 0.079, "relaxation_settled": true, "thickest_mixed_layer_angstrom": 4.1, "contact_atoms": 49, "contact_atoms_over_3.6_angstrom_from_the_semiconductors": 24, "structure_from_the_learned_potential": {"lattice_angstrom": [[0.0, 5.545, 0.0], [-11.762, 0.0, 0.0], [-4.275, -1.965, 39.582]], "species": ["Pt", "Pt", "Pt", "Pt", "La", "La", "Si", "Si", "Pt", "Si", "Pt", "Pt", "Pt", "Ge", "Ge", "Ge", "Si", "Ge", "La", "La", "Pt", "Ge", "Si", "Ge", "Si", "Si", "Si", "Ge", "Ge", "Si", "Ge", "Si", "Si", "Si", "Ge", "Ge", "Ge", "Si", "Si", "Si", "Ge", "Ge", "Ge", "Si", "Si", "Si", "Ge", "Ge", "Ge", "Si", "Si", "Si", "Ge", "Ge", "Ge", "Si", "Si", "Si", "Ge", "Ge", "Ge", "Si", "Si", "Si", "Ge", "Ge", "Ge", "Si", "Si", "Si", "Ge", "Ge", "Ge", "Ge", "Ge", "Si", "Ge", "Si", "Si", "Ge", "Ge", "Ge", "Si", "Si", "Pt", "Si", "Si", "Ge", "Si", "Pt", "Pt", "Pt", "Si", "La", "La", "Pt", "Pt", "Pt", "Pt", "La", "La", "Pt", "Pt", "Pt", "Pt", "La", "La", "Pt", "Pt", "Pt", "Pt", "La", "La", "Pt", "Pt", "Pt", "Pt", "La", "La", "Pt", "Pt", "Pt", "Pt", "La", "La"], "cartesian_positions_angstrom": [[-4.975, 3.53, -16.415], [-10.669, 0.928, -16.177], [-10.69, 3.76, -16.136], [-4.754, 0.629, -15.954], [-1.339, 5.427, -14.457], [-7.992, 5.012, -14.73], [-5.688, 2.234, -14.598], [-9.91, 2.257, -14.408], [-3.318, 2.649, -14.187], [-4.557, 4.718, -14.046], [-0.505, 2.647, -14.09], [-7.72, 2.234, -13.513], [-9.372, 0.805, -11.717], [-3.865, 0.882, -12.369], [-11.369, 4.708, -11.85], [-6.046, 3.933, -12.251], [-6.988, 0.702, -11.752], [-11.533, 2.121, -11.786], [-2.652, 3.586, -11.414], [-8.569, 3.516, -10.67], [-5.442, 2.063, -10.552], [-3.742, 0.456, -9.819], [-9.46, 0.718, -9.312], [-1.425, 1.391, -9.688], [-11.56, 5.246, -9.467], [-5.92, 2.904, -8.353], [-9.682, 2.612, -7.777], [-3.938, 4.259, -7.946], [-7.963, 4.387, -7.887], [-2.0, 2.752, -7.792], [-11.73, 3.899, -7.587], [0.016, -0.012, -5.846], [-7.756, 0.034, -5.849], [-3.988, 0.018, -5.914], [-1.999, 1.34, -5.858], [-9.747, 1.319, -5.793], [-5.88, 1.548, -6.079], [-9.802, 2.772, -3.921], [-5.881, 2.772, -3.921], [-1.96, 2.772, -3.921], [0.0, 4.158, -3.921], [-7.841, 4.158, -3.921], [-3.921, 4.158, -3.921], [-7.841, 0.0, -1.96], [-3.921, 0.0, -1.96], [0.0, 0.0, -1.96], [-9.802, 1.386, -1.96], [-5.881, 1.386, -1.96], [-1.96, 1.386, -1.96], [-5.881, 2.772, 0.0], [-1.96, 2.772, 0.0], [-9.802, 2.772, 0.0], [-7.841, 4.158, 0.0], [-3.921, 4.158, 0.0], [0.0, 4.158, 0.0], [-3.921, 0.0, 1.96], [0.0, 0.0, 1.96], [-7.841, 0.0, 1.96], [-5.881, 1.386, 1.96], [-1.96, 1.386, 1.96], [-9.802, 1.386, 1.96], [-1.96, 2.772, 3.921], [-9.802, 2.772, 3.921], [-5.881, 2.772, 3.921], [-3.921, 4.158, 3.921], [0.0, 4.158, 3.921], [-7.841, 4.158, 3.921], [0.007, -0.014, 5.912], [-7.835, -0.002, 5.886], [-3.946, 0.018, 5.855], [-1.96, 1.377, 5.879], [-9.794, 1.39, 5.881], [-5.896, 1.406, 5.915], [-3.995, 4.127, 7.748], [-7.776, 4.158, 7.844], [-1.99, 2.808, 7.817], [-11.762, 4.148, 7.892], [-9.764, 2.774, 7.858], [-5.893, 2.677, 7.986], [-9.792, 1.217, 9.685], [-4.136, 5.591, 9.721], [-1.971, 1.39, 9.739], [-7.637, 5.557, 9.838], [-0.052, 5.517, 9.914], [-5.964, 1.749, 10.18], [-7.609, 3.363, 11.192], [-4.547, 3.461, 11.295], [-10.004, 2.991, 11.455], [-2.173, 3.129, 11.524], [-0.222, 4.376, 11.911], [-6.256, 5.153, 12.089], [-0.394, 1.537, 12.21], [-6.162, 1.895, 12.676], [-3.23, 0.414, 12.748], [-9.192, 0.282, 12.853], [-7.808, 3.119, 13.762], [-4.613, 3.228, 13.808], [-1.833, 3.194, 13.988], [-10.653, 3.071, 14.069], [-0.345, 0.318, 14.903], [-6.198, 0.175, 15.117], [-3.321, 1.823, 15.87], [-9.059, 1.72, 15.843], [-3.265, 4.597, 15.832], [-9.114, 4.5, 15.827], [-6.194, 3.005, 16.876], [-0.347, 3.129, 16.883], [-4.682, 0.356, 17.788], [-10.62, 0.359, 17.711], [-1.815, 0.419, 17.754], [-7.685, 0.303, 17.781], [-3.271, 3.18, 18.693], [-9.15, 3.062, 18.627], [-0.36, 4.54, 19.623], [-6.159, 4.502, 19.63], [-0.31, 1.756, 19.634], [-6.171, 1.729, 19.654], [-3.339, 0.406, 20.671], [-9.142, 0.243, 20.547], [-1.767, 3.099, 21.537], [-7.726, 3.144, 21.41], [-10.624, 3.18, 21.489], [-4.849, 3.178, 21.637], [-0.328, 0.312, 22.44], [-6.275, 0.5, 22.607]]}, "structure_relaxed_in_r2scan": {"lattice_angstrom": [[0.0, 5.545, 0.0], [-11.762, 0.0, 0.0], [-4.261, -1.901, 39.54]], "species": ["Pt", "Pt", "Pt", "Pt", "La", "La", "Si", "Si", "Pt", "Si", "Pt", "Pt", "Pt", "Ge", "Ge", "Ge", "Si", "Ge", "La", "La", "Pt", "Ge", "Si", "Ge", "Si", "Si", "Si", "Ge", "Ge", "Si", "Ge", "Si", "Si", "Si", "Ge", "Ge", "Ge", "Si", "Si", "Si", "Ge", "Ge", "Ge", "Si", "Si", "Si", "Ge", "Ge", "Ge", "Si", "Si", "Si", "Ge", "Ge", "Ge", "Si", "Si", "Si", "Ge", "Ge", "Ge", "Si", "Si", "Si", "Ge", "Ge", "Ge", "Si", "Si", "Si", "Ge", "Ge", "Ge", "Ge", "Ge", "Si", "Ge", "Si", "Si", "Ge", "Ge", "Ge", "Si", "Si", "Pt", "Si", "Si", "Ge", "Si", "Pt", "Pt", "Pt", "Si", "La", "La", "Pt", "Pt", "Pt", "Pt", "La", "La", "Pt", "Pt", "Pt", "Pt", "La", "La", "Pt", "Pt", "Pt", "Pt", "La", "La", "Pt", "Pt", "Pt", "Pt", "La", "La", "Pt", "Pt", "Pt", "Pt", "La", "La"], "cartesian_positions_angstrom": [[-4.999, 3.436, -16.424], [-10.62, 0.859, -16.211], [-10.698, 3.693, -16.167], [-4.854, 0.542, -15.984], [-1.111, 5.3, -14.405], [-8.034, 4.983, -14.741], [-5.686, 2.158, -14.567], [-9.918, 2.238, -14.449], [-3.315, 2.535, -14.142], [-4.499, 4.602, -14.141], [-0.53, 2.501, -14.103], [-7.761, 2.195, -13.546], [-9.362, 0.756, -11.721], [-4.11, 0.787, -12.319], [-11.381, 4.664, -11.757], [-5.951, 3.957, -12.22], [-6.964, 0.712, -11.786], [-11.506, 2.121, -11.754], [-2.673, 3.528, -11.392], [-8.5, 3.504, -10.698], [-5.501, 2.096, -10.466], [-3.731, 0.487, -9.816], [-9.427, 0.719, -9.304], [-1.393, 1.406, -9.693], [-11.543, 5.29, -9.437], [-5.942, 2.905, -8.287], [-9.68, 2.634, -7.77], [-3.94, 4.254, -7.954], [-7.985, 4.415, -7.88], [-1.978, 2.769, -7.792], [-11.727, 3.925, -7.59], [0.023, -0.003, -5.839], [-7.775, 0.041, -5.835], [-3.982, 0.02, -5.917], [-2.001, 1.34, -5.866], [-9.752, 1.335, -5.791], [-5.889, 1.549, -6.068], [-9.802, 2.772, -3.921], [-5.881, 2.772, -3.921], [-1.96, 2.772, -3.921], [0.0, 4.158, -3.921], [-7.841, 4.158, -3.921], [-3.921, 4.158, -3.921], [-7.841, 0.0, -1.96], [-3.921, 0.0, -1.96], [0.0, 0.0, -1.96], [-9.802, 1.386, -1.96], [-5.881, 1.386, -1.96], [-1.96, 1.386, -1.96], [-5.881, 2.772, 0.0], [-1.96, 2.772, 0.0], [-9.802, 2.772, 0.0], [-7.841, 4.158, 0.0], [-3.921, 4.158, 0.0], [0.0, 4.158, 0.0], [-3.921, 0.0, 1.96], [0.0, 0.0, 1.96], [-7.841, 0.0, 1.96], [-5.881, 1.386, 1.96], [-1.96, 1.386, 1.96], [-9.802, 1.386, 1.96], [-1.96, 2.772, 3.921], [-9.802, 2.772, 3.921], [-5.881, 2.772, 3.921], [-3.921, 4.158, 3.921], [0.0, 4.158, 3.921], [-7.841, 4.158, 3.921], [0.006, -0.015, 5.913], [-7.836, 0.007, 5.877], [-3.939, 0.023, 5.851], [-1.962, 1.379, 5.881], [-9.798, 1.388, 5.877], [-5.892, 1.41, 5.918], [-3.981, 4.149, 7.766], [-7.785, 4.172, 7.848], [-1.991, 2.802, 7.818], [-11.757, 4.133, 7.899], [-9.756, 2.773, 7.844], [-5.885, 2.714, 7.951], [-9.778, 1.232, 9.699], [-4.109, 5.632, 9.717], [-1.941, 1.381, 9.762], [-7.614, 5.632, 9.792], [-0.026, 5.499, 9.912], [-5.933, 1.764, 10.129], [-7.604, 3.396, 11.135], [-4.492, 3.448, 11.272], [-9.946, 3.014, 11.466], [-2.141, 3.17, 11.469], [-0.195, 4.375, 11.944], [-6.225, 5.182, 11.994], [-0.402, 1.546, 12.192], [-6.169, 1.926, 12.595], [-3.215, 0.411, 12.796], [-9.187, 0.239, 12.859], [-7.808, 3.05, 13.803], [-4.635, 3.2, 13.82], [-1.847, 3.209, 13.986], [-10.682, 3.052, 14.088], [-0.346, 0.298, 14.894], [-6.234, 0.22, 15.038], [-3.322, 1.829, 15.859], [-9.081, 1.703, 15.845], [-3.312, 4.607, 15.797], [-9.105, 4.477, 15.814], [-6.208, 3.026, 16.809], [-0.362, 3.114, 16.802], [-4.731, 0.357, 17.734], [-10.632, 0.334, 17.678], [-1.853, 0.391, 17.743], [-7.66, 0.294, 17.748], [-3.278, 3.156, 18.668], [-9.162, 3.05, 18.626], [-0.395, 4.52, 19.581], [-6.167, 4.486, 19.606], [-0.303, 1.739, 19.584], [-6.16, 1.722, 19.633], [-3.356, 0.377, 20.626], [-9.14, 0.229, 20.482], [-1.745, 3.062, 21.486], [-7.706, 3.118, 21.392], [-10.616, 3.166, 21.418], [-4.804, 3.178, 21.558], [-0.321, 0.302, 22.402], [-6.297, 0.427, 22.573]]}}, {"contact_face": "(110)", "contact_strains_percent": [0.2, 0.2], "area_angstrom2": 43.5, "formula": "Ge25La8Pt18Si27", "electron_barrier_eV": 0.8, "hole_barrier_eV": 0.23, "interface_energy_J_per_m2": 0.11, "rough_electron_barriers_at_the_semiconductors_upper_and_lower_faces_from_the_field_in_its_middle_eV": [0.85, 0.75], "k_mesh": [6, 4, 1], "largest_force_eV_per_angstrom": 0.081, "relaxation_settled": true, "thickest_mixed_layer_angstrom": 1.9, "contact_atoms": 26, "contact_atoms_over_3.6_angstrom_from_the_semiconductors": 12, "structure_from_the_learned_potential": {"lattice_angstrom": [[0.0, 5.545, 0.0], [-7.841, 0.0, 0.0], [-3.671, -0.143, 37.281]], "species": ["Pt", "Pt", "Pt", "Pt", "La", "La", "Si", "Pt", "Ge", "Pt", "Si", "Si", "Si", "Ge", "Ge", "Ge", "Ge", "Si", "Si", "Si", "Si", "Ge", "Ge", "Si", "Si", "Ge", "Ge", "Si", "Si", "Ge", "Ge", "Si", "Si", "Ge", "Ge", "Si", "Si", "Ge", "Ge", "Si", "Si", "Ge", "Ge", "Si", "Si", "Ge", "Ge", "Ge", "Ge", "Si", "Si", "Si", "Ge", "Ge", "Si", "Ge", "Si", "Ge", "Pt", "Si", "Pt", "Si", "La", "La", "Pt", "Pt", "Pt", "Pt", "Pt", "La", "Pt", "La", "Pt", "Pt", "Pt", "La", "Pt", "La"], "cartesian_positions_angstrom": [[-7.304, 1.513, -15.339], [-3.031, 4.226, -15.125], [-5.194, 0.039, -14.113], [-5.207, 2.937, -13.959], [-0.352, 4.215, -13.698], [-2.725, 1.394, -13.078], [-6.753, 1.418, -13.106], [-3.609, 4.311, -12.149], [-5.869, 3.402, -11.348], [-0.203, 1.381, -11.234], [-1.747, 3.433, -11.004], [-7.765, 4.782, -10.298], [-3.92, -0.083, -10.07], [-5.818, 1.436, -9.839], [-2.1, 1.443, -9.627], [-3.946, 4.203, -7.924], [-7.804, 4.114, -7.918], [-5.858, 2.729, -7.817], [-1.981, 2.824, -7.736], [-3.926, -0.012, -5.91], [0.012, -0.015, -5.941], [-5.872, 1.374, -5.858], [-1.96, 1.37, -5.846], [-1.96, 2.772, -3.921], [-5.881, 2.772, -3.921], [-3.921, 4.158, -3.921], [0.0, 4.158, -3.921], [0.0, 0.0, -1.96], [-3.921, 0.0, -1.96], [-1.96, 1.386, -1.96], [-5.881, 1.386, -1.96], [-5.881, 2.772, 0.0], [-1.96, 2.772, 0.0], [0.0, 4.158, 0.0], [-3.921, 4.158, 0.0], [-3.921, 0.0, 1.96], [0.0, 0.0, 1.96], [-5.881, 1.386, 1.96], [-1.96, 1.386, 1.96], [-1.96, 2.772, 3.921], [-5.881, 2.772, 3.921], [-3.921, 4.158, 3.921], [0.0, 4.158, 3.921], [-0.0, -0.01, 5.906], [-3.928, 0.01, 5.859], [-1.951, 1.384, 5.889], [-5.894, 1.396, 5.904], [-3.92, 4.125, 7.774], [-7.848, 4.182, 7.906], [-1.942, 2.763, 7.864], [-5.909, 2.77, 7.892], [-3.941, 5.583, 9.642], [-1.961, 1.401, 9.846], [-5.891, 1.419, 9.901], [-7.837, 5.534, 9.932], [-4.02, 4.185, 11.548], [-2.09, 2.718, 11.9], [-0.052, 4.151, 11.952], [-5.858, 2.538, 12.101], [-4.67, 0.612, 12.802], [-2.76, 1.553, 13.827], [-6.317, 4.111, 13.927], [-7.642, 1.321, 14.149], [-2.07, 4.276, 14.806], [-4.881, 5.588, 15.127], [-4.883, 2.756, 15.283], [-7.172, 4.124, 16.192], [-2.907, 1.332, 16.521], [-1.03, 5.495, 17.849], [-3.973, 4.106, 17.835], [-1.033, 2.74, 17.853], [-6.158, 1.356, 17.695], [-6.888, 4.126, 19.188], [-2.96, 1.334, 19.218], [-4.948, 2.732, 20.534], [-7.713, 1.357, 20.726], [-4.943, 5.493, 20.559], [-2.031, 4.114, 20.563]]}, "structure_relaxed_in_r2scan": {"lattice_angstrom": [[0.0, 5.545, 0.0], [-7.841, 0.0, 0.0], [-3.694, -0.088, 37.145]], "species": ["Pt", "Pt", "Pt", "Pt", "La", "La", "Si", "Pt", "Ge", "Pt", "Si", "Si", "Si", "Ge", "Ge", "Ge", "Ge", "Si", "Si", "Si", "Si", "Ge", "Ge", "Si", "Si", "Ge", "Ge", "Si", "Si", "Ge", "Ge", "Si", "Si", "Ge", "Ge", "Si", "Si", "Ge", "Ge", "Si", "Si", "Ge", "Ge", "Si", "Si", "Ge", "Ge", "Ge", "Ge", "Si", "Si", "Si", "Ge", "Ge", "Si", "Ge", "Si", "Ge", "Pt", "Si", "Pt", "Si", "La", "La", "Pt", "Pt", "Pt", "Pt", "Pt", "La", "Pt", "La", "Pt", "Pt", "Pt", "La", "Pt", "La"], "cartesian_positions_angstrom": [[-7.342, 1.462, -15.264], [-3.104, 4.195, -15.242], [-5.207, -0.045, -14.051], [-5.176, 2.874, -13.94], [-0.384, 4.119, -13.759], [-2.682, 1.303, -13.059], [-6.734, 1.37, -13.057], [-3.596, 4.263, -12.114], [-5.905, 3.434, -11.367], [-0.142, 1.428, -11.167], [-1.693, 3.408, -11.014], [-7.76, 4.808, -10.287], [-3.935, -0.091, -10.06], [-5.767, 1.477, -9.842], [-2.124, 1.442, -9.639], [-3.942, 4.202, -7.91], [-7.809, 4.12, -7.904], [-5.86, 2.728, -7.802], [-1.984, 2.808, -7.739], [-3.927, -0.004, -5.9], [0.007, -0.005, -5.928], [-5.874, 1.372, -5.849], [-1.965, 1.372, -5.842], [-1.96, 2.772, -3.921], [-5.881, 2.772, -3.921], [-3.921, 4.158, -3.921], [0.0, 4.158, -3.921], [0.0, 0.0, -1.96], [-3.921, 0.0, -1.96], [-1.96, 1.386, -1.96], [-5.881, 1.386, -1.96], [-5.881, 2.772, 0.0], [-1.96, 2.772, 0.0], [0.0, 4.158, 0.0], [-3.921, 4.158, 0.0], [-3.921, 0.0, 1.96], [0.0, 0.0, 1.96], [-5.881, 1.386, 1.96], [-1.96, 1.386, 1.96], [-1.96, 2.772, 3.921], [-5.881, 2.772, 3.921], [-3.921, 4.158, 3.921], [0.0, 4.158, 3.921], [0.006, -0.004, 5.902], [-3.922, 0.012, 5.86], [-1.948, 1.387, 5.889], [-5.89, 1.403, 5.913], [-3.916, 4.137, 7.78], [-7.842, 4.194, 7.904], [-1.934, 2.777, 7.852], [-5.902, 2.779, 7.905], [-3.926, 5.581, 9.662], [-1.949, 1.401, 9.829], [-5.872, 1.437, 9.927], [-7.817, 5.543, 9.926], [-4.037, 4.172, 11.562], [-2.088, 2.721, 11.858], [-0.092, 4.187, 11.974], [-5.878, 2.531, 12.165], [-4.77, 0.572, 12.766], [-2.818, 1.52, 13.752], [-6.368, 4.136, 13.922], [-7.708, 1.343, 14.329], [-2.141, 4.268, 14.665], [-4.913, 5.58, 15.108], [-4.889, 2.723, 15.183], [-7.124, 4.11, 16.215], [-2.946, 1.313, 16.497], [-1.025, 5.494, 17.76], [-3.932, 4.081, 17.72], [-1.033, 2.716, 17.729], [-6.076, 1.336, 17.728], [-6.856, 4.104, 19.059], [-2.899, 1.327, 19.192], [-4.935, 2.73, 20.427], [-7.76, 1.352, 20.655], [-4.929, 5.498, 20.456], [-1.984, 4.114, 20.417]]}}], "notes_on_the_results": {"notes": ["in all of its cells the two crystals have mixed, so the interface isn't abrupt: the barrier there is that of the mixed layer found, and not of the contact's own crystal and face, and the interface energy includes the heat of that reaction, as far as this thin cell and short search let it go", "the search could add or remove atoms at the chemical potentials given, as if from a reservoir, and the interface energy includes what that gained; had the two crystals been their only source, with pure elements left over, the same cells would give 0.39 J/m², or less if those elements reacted in turn"]}, "run_times": ["structure search with the learned potential PET-MAD, 3 runs (78 to 184 atoms): 326 to 708 s each on 16 vCPUs (AMD EPYC, Intel Xeon).", "r²SCAN relaxation in our DFT code, 3 runs (78 to 184 atoms): 81 to 261 s each on 16 vCPUs (Intel Xeon).", "r²SCAN single point in our DFT code (184 atoms): 699 s on 60 vCPUs (Intel Xeon).", "r²SCAN single point in our DFT code, 2 runs (78 to 125 atoms): 81 to 146 s each on 16 vCPUs (AMD EPYC)."]}